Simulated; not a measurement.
{"material": "amorphous Hf₄₀Zr₄₀Ba₂₀ oxide", "nominal_atomic_percent": {"Ba": 7.14, "Hf": 14.29, "O": 64.29, "Zr": 14.29}, "how_its_cells_were_made": "The learned potential PET-MAD-S 1.6 cooled 6 melts of about 98 atoms (starting temperature 4300 to 4500 K) at 96 to 99 K/ps, with its pressure corrected to DFT's, to 45% of their starting temperature, and then to 300 K in a few ps. VASP, in r²SCAN+rVV10 without spin, then relaxed each glass's atoms and volume at 0 K. Springs kept the hot anions from pairing. So fast a quench leaves more disorder than a real glass has, and the composition may really crystallise or unmix.", "cell": "Number 5 of 6. One cell's values scatter about the glass's.", "atoms_in_the_cell": {"Ba": 7, "Hf": 14, "O": 63, "Zr": 14}, "structure": {"method": "A learned potential's quench, last relaxed in r²SCAN+rVV10 by our DFT code.", "cubic_cell_side_angstrom": 11.115, "positions_angstrom": {"Ba": [[6.01, 7.08, 4.52], [9.01, 8.52, 7.39], [6.76, 0.09, 9.48], [9.81, 3.31, 4.52], [1.22, 10.53, 9.32], [8.56, 5.14, 9.05], [9.78, 1.79, 7.93]], "Hf": [[6.49, 3.16, 6.69], [4.58, 5.23, 1.73], [6.44, 2.49, 2.71], [1.09, 8.5, 1.89], [0.02, 5.48, 1.61], [3.91, 8.94, 0.47], [0.49, 5.43, 7.37], [2.23, 5.4, 4.05], [3.96, 2.59, 4.76], [1.72, 2.22, 2.65], [1.2, 3.2, 10.18], [2.57, 6.19, 9.91], [4.14, 1.13, 0.71], [4.97, 8.32, 7.95]], "O": [[7.27, 0.69, 3.68], [9.9, 6.22, 7.22], [8.22, 3.15, 2.3], [1.46, 0.16, 3.08], [7.71, 2.69, 10.3], [2.32, 2.25, 0.75], [1.22, 6.67, 2.77], [6.01, 2.68, 4.69], [6.74, 5.35, 0.06], [8.84, 9.54, 2.43], [8.87, 0.41, 1.09], [3.13, 10.74, 10.98], [9.6, 4.52, 0.62], [2.07, 1.86, 4.88], [1.45, 6.99, 8.36], [4.91, 1.78, 10.09], [6.73, 7.36, 8.6], [3.88, 1.32, 2.85], [6.34, 1.07, 1.24], [5.15, 3.19, 1.26], [2.45, 4.51, 8.39], [10.82, 1.94, 2.15], [3.81, 6.25, 3.27], [10.26, 0.46, 4.57], [5.72, 9.7, 3.86], [4.25, 6.53, 8.9], [11.11, 9.09, 3.49], [4.22, 2.65, 6.82], [10.75, 1.99, 10.45], [3.94, 4.84, 10.9], [3.04, 4.35, 5.65], [7.02, 1.14, 6.97], [8.64, 7.43, 10.45], [11.0, 4.16, 8.93], [3.32, 3.77, 3.11], [4.46, 0.5, 5.21], [5.79, 4.97, 6.03], [5.8, 4.1, 8.42], [10.52, 7.42, 1.19], [4.1, 7.15, 6.44], [1.29, 5.07, 0.07], [7.23, 9.39, 0.31], [8.41, 8.06, 4.96], [0.44, 9.37, 6.59], [9.59, 5.65, 3.11], [0.48, 3.64, 6.37], [6.28, 4.8, 2.81], [0.07, 9.97, 0.87], [0.91, 0.89, 6.96], [3.16, 9.21, 7.93], [6.17, 9.53, 6.83], [5.15, 8.97, 9.93], [1.39, 6.42, 5.67], [4.99, 7.2, 0.9], [2.23, 7.86, 11.1], [2.04, 1.96, 8.97], [9.45, 10.13, 9.55], [7.68, 7.21, 2.23], [0.84, 4.14, 3.04], [2.59, 9.59, 5.03], [2.97, 8.93, 2.35], [4.88, 10.34, 1.6], [8.37, 3.55, 6.77]], "Zr": [[6.3, 11.06, 5.47], [4.25, 5.17, 7.24], [6.61, 7.5, 10.61], [9.31, 9.16, 0.14], [2.09, 2.62, 7.06], [5.69, 3.58, 10.36], [7.97, 5.31, 1.77], [2.09, 8.21, 6.55], [6.94, 10.45, 2.15], [10.4, 11.04, 2.57], [0.9, 10.92, 5.28], [3.76, 10.41, 3.54], [9.22, 2.32, 0.57], [9.38, 7.78, 3.38]]}}, "density": {"method": "The volume that VASP's r²SCAN+rVV10 gave after the learned potential's quench.", "known_error": "It was 4% from the measured density (root mean square) in 45 oxide glasses and dense films.", "g_per_cm3": 6.95}, "thermal_conductivity": {"method": "Calculated by the harmonic theory of Allen and Feldman, in r²SCAN+rVV10 without spin, by our plane-wave PAW DFT code. That relaxed the cell's atoms again at its volume, to 0.003 eV/Å, and found its force constants by perturbation theory, at 500 eV and Γ. They were interpolated to 4×4×4 wavevectors, with the long-ranged forces of the Born charges. A mode's diffusivity sums its couplings to the others by the heat flux, and we gave that sum's delta function a Gaussian's standard deviation of 1.1 meV, which is four spacings of the lower half of the modes. The modes have Bose–Einstein statistics, and the structure is frozen at every temperature. Anharmonicity, the long free paths of sound waves, any electrons' heat and a film's interfaces are left out.", "known_error": "It usually reads low, and it failed its check on films. For about 55 bulk oxide glasses at room temperature, it gave a median 0.8 of the measured value, and 0.65 to 1.1 for eight in ten. About a quarter of those were measured as diffusivities, which we multiplied by our own heat capacities. For 19 oxide and nitride films the median was 0.8 too, but that range was 0.5 to 1.6, and it predicted the changes between one laboratory's films no better than assuming none. In–Zn and In–Ga–Zn oxides read 0.45 to 0.75, and no oxide of Hf or Zr could be checked. Other temperatures are nearly unchecked, and the cold values can be much lower still, as Si₃N₄'s was at 100 K.", "at_300_k_w_per_m_k": 0.696, "along_x_y_and_z_at_300_k_w_per_m_k": [0.688, 0.751, 0.649], "by_temperature_w_per_m_k": {"100 K": 0.351, "150 K": 0.479, "200 K": 0.575, "250 K": 0.646, "300 K": 0.696, "400 K": 0.759, "500 K": 0.794, "600 K": 0.814}}, "dielectric_response": {"method": "Perturbation theory in r²SCAN+rVV10 by our DFT code, on a shifted 2×2×2 mesh, with the ions' part from the harmonic modes at Γ. One soft mode can dominate that part in a cell.", "known_error": "These weren't themselves checked against measurements. In 356 oxide cells both constants were a median 2% above those of a method in VASP, whose static constant erred by about 25% against measured oxides. That one was 1.6 to 1.8 times too high for five of nine films with much La or Zr, and only 0.4 to 0.6 of the four highest measured constants, those of Nb₂O₅, SrTa₂O₆, LaLuO₃ and a bismuth borate.", "electronic_dielectric_constant": 4.15, "static_dielectric_constant": 19.1, "mean_born_charges_e": {"Ba": 2.87, "Hf": 4.82, "O": -2.46, "Zr": 4.82}}, "run_times": ["r²SCAN+rVV10 relaxation, perturbation theory with a field and Allen–Feldman sums in our DFT code (98 atoms): 653 s on 16 vCPUs (AMD EPYC)."]}